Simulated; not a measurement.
{"formula": "Sr2InF7", "space_group": "P2_1/c", "property": "orbital make-up of the electronic states", "method": {"name": "r²SCAN, with Löwdin's projections of the states", "program": "our DFT code", "known_error": "In our tests on 61 crystals, our DFT code and VASP agreed within 0.05 eV on a centre and 1 point on a share nine times in ten, but another choice of orbitals often changes a share by 10 to 60% of itself, and typically moves a centre by 0.1 eV, or by 0.3 for an early metal's d and 0.7 for a metal's p."}, "notes": ["Our DFT code projects the states on free atoms' orbitals, made orthogonal by Löwdin's method, and our own script averages over energy, so counts and shares are approximate.", "A shell's centre is the mean energy of the middle 80% of its filled states, over all its element's atoms, and its marks are the means around their 10% and 90% points. Its count includes its share of the bonds, so a formally empty shell has one too.", "What a shell has below the lowest energy that is counted, as in the 2s bands of N, O and F, is left out, so its count can be short.", "Energies are from the valence-band top, and states are counted down to −12 eV, or −17 for In 5s. A shell may have gaps between its marks, so its centre is a mean and needn't be a level. Weight in a distant band can pull a mark far out, and the centre too.", "The shares of the highest filled and the lowest empty state are means over any states that are degenerate with them. Those within 0.3 eV can differ, since a flatter band nearby can outweigh that state.", "The empty d shell of Sr is projected on for the shares, and not for the counts.", "The d shell of Sr is wide enough to take in part of the neighbours' states, so its weight in the filled states can be too high.", "These states are calculated without spin–orbit coupling, which would split In 5p.", "The remaining notes are on the crystal's structure and ground state.", "The gap of a halide in r²SCAN is typically 25 to 35% too narrow, by our tests."], "caution": "Some of these results are doubtful; see the notes after them.", "structure": {"cell": {"a": 5.46, "b": 12.288, "c": 8.302, "beta": 90.65}, "sites": [["Sr", "4e", 0.2366, 0.0622, 0.3244], ["Sr", "4e", 0.2359, 0.7211, 0.4457], ["In", "4e", 0.2795, 0.1251, 0.7874], ["F", "4e", 0.0126, 0.2448, 0.3065], ["F", "4e", 0.0139, 0.1043, 0.5899], ["F", "4e", 0.2003, 0.5419, 0.2879], ["F", "4e", 0.2079, 0.1414, 0.0348], ["F", "4e", 0.368, 0.5729, 0.6256], ["F", "4e", 0.4941, 0.1042, 0.5745], ["F", "4e", 0.4947, 0.229, 0.2981]], "relaxed_in": "r²SCAN", "starting_structure": "a measured one from the Crystallography Open Database"}, "values": {"filled_shells": {"In 5s": {"electrons_per_atom": 0.4, "centre_eV": -3.92, "lower_mark_eV": -4.1, "upper_mark_eV": -3.7}, "In 5p": {"electrons_per_atom": 0.5, "centre_eV": -2.42, "lower_mark_eV": -2.7, "upper_mark_eV": -1.5}, "F 2p": {"electrons_per_atom": 5.7, "centre_eV": -1.2, "lower_mark_eV": -2.7, "upper_mark_eV": -0.3}}, "shares_within_0.3_eV_of_the_valence_band_top_percent": {"F 2p": 98, "Sr 4d": 1, "the rest": 1}, "shares_within_0.3_eV_of_the_conduction_band_bottom_percent": {"In 5s": 39, "F 2p": 12, "Sr 4d": 1, "In 5p": 1, "the rest": 46}, "shares_of_the_highest_filled_state_percent": {"F 2p": 99, "the rest": 1}, "shares_of_the_lowest_empty_state_percent": {"In 5s": 37, "F 2p": 10, "Sr 4d": 1, "In 5p": 1, "the rest": 51}}, "ground_state": {"method": "r²SCAN", "program": "our DFT code", "energy_above_hull_meV_per_atom": 0, "magnetic_order": "none"}, "notes_on_the_results": {"notes": ["The rest of the states lies in shells that aren't named, such as most elements' outer s, or in no orbital, as between the atoms. At the conduction-band bottom it is so large that the named shells are a poor description. Most metals' empty p shells aren't projected on, so their neighbours' counts and shares take in part of that weight."]}, "run_times": {"this_property": ["Our DFT code, r²SCAN single point with density of states, 2 runs (40 atoms, 45 k-points, 350-point k-mesh for the density of states): 73 to 94 s each on 16 vCPUs (AMD EPYC).", "Of these, the runs added for the analysis of the shells (methods run: r²SCAN) used 19 vCPU-minutes.", "Of these, the runs added for the analysis of the band edges (methods run: r²SCAN) used 25 vCPU-minutes.", "A calculation may also rest on runs that weren't added for it."]}}